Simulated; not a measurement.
{"formula": "BaSbO2Cl", "space_group": "Cmcm", "property": "Seebeck coefficient against doping and temperature", "of": {"carriers": "holes"}, "method": {"name": "Boltzmann equation at a constant relaxation time, on r²SCAN's bands with spin–orbit coupling", "program": "The DFT code and BoltzTraP2 26.3.1", "known_error": "In our only tests with gaps over 1 eV in r²SCAN, on three oxides and TiCoSb, whose gaps reach 2.2 eV, it fell short of all 14 measured coefficients, typically by a third."}, "notes": ["BoltzTraP2 interpolated the bands from 232 k-points that symmetry leaves distinct, and misses further points near the edges by about 1 meV.", "Each mass is that of one parabolic band with as many holes and the same conductivity or Seebeck coefficient.", "The values without an axis are for grains of all orientations side by side.", "While one sign of carrier conducts, the coefficient depends on how the relaxation time changes with energy, and not on its length. The second set of values has scattering in proportion to the density of states, which in doped crystals missed measurements by more, nearly always falling short, and sometimes had the wrong sign.", "The highest power factor is sought among the dopings of 10¹⁷ to 10²¹ per cm³ that give the coefficient the carriers' own sign, and leave the Fermi level within 0.5 eV of the gap.", "Doping only moves the Fermi level in the static crystal's bands, which is crude at 10²¹ per cm³. Phonon drag and polarons are left out, and whether the crystal can be so doped or so heated isn't calculated.", "The remaining notes are on the crystal's structure and ground state.", "The gap in r²SCAN is typically 20 to 30% too narrow, by our tests."], "values": {"net_doping_per_cm3": [1e+18, 1e+19, 1e+20, 1e+21], "seebeck_coefficient_microvolt_per_K": {"300 K": [682, 483, 285, 93], "600 K": [738, 539, 341, 143], "900 K": [770, 572, 373, 176]}, "seebeck_coefficient_with_scattering_by_density_of_states_microvolt_per_K": {"300 K": [676, 478, 280, 86], "600 K": [730, 532, 333, 135], "900 K": [772, 574, 376, 183]}, "seebeck_coefficient_by_axis_microvolt_per_K": {"a": {"300 K": [672, 473, 274, 78], "600 K": [715, 516, 317, 113], "900 K": [733, 535, 336, 129]}, "b": {"300 K": [684, 486, 287, 95], "600 K": [740, 542, 344, 146], "900 K": [767, 569, 370, 169]}, "c": {"300 K": [694, 496, 298, 107], "600 K": [760, 562, 364, 168], "900 K": [799, 601, 402, 206]}}, "conductivity_over_relaxation_time_1e18_per_ohm_m_s": {"300 K": [0.0089, 0.089, 0.89, 8.7], "600 K": [0.0084, 0.084, 0.84, 8.1], "900 K": [0.0079, 0.079, 0.78, 7.5]}, "conductivity_over_relaxation_time_by_axis_1e18_per_ohm_m_s": {"a": {"300 K": [0.014, 0.14, 1.4, 13], "600 K": [0.012, 0.12, 1.2, 10], "900 K": [0.0098, 0.098, 0.96, 8.3]}, "b": {"300 K": [0.0013, 0.013, 0.13, 1.2], "600 K": [0.0012, 0.012, 0.12, 1.2], "900 K": [0.0011, 0.011, 0.11, 1.1]}, "c": {"300 K": [0.011, 0.11, 1.1, 12], "600 K": [0.012, 0.12, 1.2, 13], "900 K": [0.013, 0.13, 1.3, 13]}}, "fermi_level_below_the_valence_band_top_eV": {"300 K": [-0.15, -0.09, -0.03, 0.07], "600 K": [-0.34, -0.22, -0.1, 0.05], "900 K": [-0.55, -0.37, -0.19, 0.02]}, "conductivity_mass_in_electron_masses": {"300 K": [3.2, 3.2, 3.2, 3.3], "600 K": [3.3, 3.3, 3.4, 3.5], "900 K": [3.6, 3.6, 3.6, 3.8]}, "seebeck_mass_in_electron_masses": {"300 K": [4.3, 4.3, 4.2, 3.3], "600 K": [3.3, 3.3, 3.3, 2.9], "900 K": [2.8, 2.8, 2.8, 2.6]}, "highest_power_factor_over_relaxation_time_1e10_W_per_m_K2_s": {"300 K": 9.7, "600 K": 17, "900 K": 23}, "doping_at_that_power_factor_per_cm3": {"300 K": 4e+20, "600 K": 7e+20, "900 K": 1e+21}, "seebeck_coefficient_at_that_power_factor_microvolt_per_K": {"300 K": 170, "600 K": 176, "900 K": 179}, "gap_of_these_bands_eV": 3.31}, "structure": {"cell": {"a": 5.88, "b": 12.924, "c": 5.544}, "sites": [["Ba", "4c", 0, 0.1278, 0.25], ["Sb", "4c", 0, 0.4311, 0.25], ["O", "8e", 0.2837, 0, 0], ["Cl", "4c", 0, 0.7518, 0.25]], "relaxed_in": "r²SCAN", "starting_structure": "a measured one from the Crystallography Open Database"}, "ground_state": {"method": "r²SCAN", "program": "dft", "energy_above_hull_meV_per_atom": 0, "magnetic_order": "none"}, "notes_on_the_results": {"notes": ["The bands have a gap of 3.31 eV, against a gap of 3.34 eV without spin–orbit coupling.", "Within 0.3 eV of their top, the valence bands have maxima at the zone-boundary point k = (0.5, 0.5, 0) (one valley). Here k is in the reciprocal axes of the conventional cell. Valleys with a barrier of under 15 meV between them count as one."]}, "run_times": {"this_property": ["r²SCAN+SOC single point with band energies, 3 runs (10 atoms, 48 k-points): from 12 s (bands at 42 k-points) to 25 s (bands at 88 k-points) on 16 vCPUs (AMD EPYC), summing to 62 s.", "BoltzTraP2, band interpolation and Boltzmann transport (10 atoms, 5 bands, 232 irreducible k-points): 4 s on 4 vCPUs (AMD EPYC).", "BoltzTraP2, band interpolation and search for valleys (10 atoms, 5 bands, 232 irreducible k-points): 2 s on 4 vCPUs (AMD EPYC).", "Together these used 17 vCPU-minutes."]}}